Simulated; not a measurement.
{"formula": "PrCuS2", "space_group": "P2_1/c", "property": "Bader charges", "method": {"name": "r²SCAN, with Bader's analysis of the density", "program": "our DFT code", "known_error": "In our tests on ten compounds of lanthanides with 4f in the core, our DFT code's charge on the lanthanide was 0.03 to 0.08 e higher than VASP's, and no other element's differed by more."}, "notes": ["Sites are numbered by element in the order of the structure's list, and are given only where an element's atoms differ by 0.05 e or more.", "A Bader charge is not an oxidation state: in a salt it's usually smaller, and in an alloy it also counts how the atoms share the space.", "Our own script averages the atoms' charges, and gives any maximum of the density on a bond between two like atoms of a non-metal or metalloid to those atoms.", "The remaining notes are on the crystal's structure and ground state.", "Pr is calculated as trivalent, with its 4f electrons held in the core, so their moment and levels are left out. Its PAW file is pslibrary's, regenerated with an added f projector that was set by agreement with VASP.", "r²SCAN puts Cu's and Ag's filled d levels too high, so such a compound's gap is typically 0.6 to 1.1 eV too narrow, and can close."], "structure": {"cell": {"a": 6.564, "b": 7.242, "c": 6.899, "beta": 97.8}, "sites": [["Pr", "4e", 0.1906, 0.052, 0.3013], ["Cu", "4e", 0.4243, 0.66, 0.4468], ["S", "4e", 0.0886, 0.7253, 0.4983], ["S", "4e", 0.4136, 0.1157, 0.725]], "relaxed_in": "r²SCAN", "starting_structure": "a measured one from the Crystallography Open Database"}, "values": {"mean_charges_e": {"Pr": 1.94, "Cu": 0.45, "S": -1.2}, "charges_of_unlike_sites_e": {"S1": -1.24, "S2": -1.15}, "mean_basin_volumes_Å3": {"Pr": 19.1, "Cu": 13.1, "S": 24.6}}, "ground_state": {"method": "r²SCAN", "program": "our DFT code", "energy_above_hull_meV_per_atom": 0, "magnetic_order_without_4f_moments": "none"}, "run_times": {"this_property": ["Our DFT code, r²SCAN single point with Bader charges (16 atoms, 126 k-points): 16 s on 16 vCPUs (AMD EPYC)."]}}